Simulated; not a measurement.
{"formula": "LiCoPdO4", "space_group": "Imma", "property": "band gap under pressure", "method": {"name": "r²SCAN+U (U = 2.3 eV on Co), from cells of slightly less and more volume with the shape and atoms relaxed, at 0 K", "program": "dft", "known_error": "In our tests of r²SCAN on nine mostly stiff crystals without moments, the gap's dE/d ln V was on average 1.0 eV from the measured one and its dE/dP 7 meV per GPa, though a soft crystal's error per GPa can be many times that."}, "notes": ["The remaining notes are on the crystal's structure and ground state.", "In a compound of low-spin Fe, Co or Ni without moments, the gap in r²SCAN+U can be too wide as well as too narrow."], "caution": "Some of these results are doubtful; see the notes after them.", "values": {"gap_slope_with_pressure_meV_per_GPa": 3.4, "gap_slope_with_log_volume_eV": -0.49, "least_direct_gap_slope_with_log_volume_eV": -0.49, "hydrostatic_bulk_modulus_GPa": 146}, "structure": {"cell": {"a": 5.681, "b": 5.96, "c": 8.25}, "sites": [["Li", "4e", 0, 0.25, 0.6331], ["Co", "4c", 0.25, 0.25, 0.25], ["Pd", "4a", 0, 0, 0], ["O", "8h", 0, 0.0343, 0.2417], ["O", "8i", 0.2336, 0.25, 0.0181]], "relaxed_in": "r²SCAN+U (U = 2.3 eV on Co)", "starting_structure": "a guess, made by putting other elements into another crystal's structure, and relaxing or resizing it with learned potentials"}, "ground_state": {"method": "r²SCAN+U", "program": "dft", "energy_above_hull_meV_per_atom": 0, "band_gap_eV": 1.71, "magnetic_order": "none"}, "notes_on_the_results": {"notes": ["With 2% less and more volume (steps of 0.02 in ln V), and the shape and atoms relaxed, the pressure changes by +3.03 and −2.79 GPa, which is a bulk modulus of 146 GPa. Each 1% of volume changes a by 0.37%, b by 0.32% and c by 0.32%.", "The r²SCAN+U gap changes by +10 meV when squeezed and by −10 meV when stretched, so dE/d ln V is −0.49 eV and dE/dP is 3.4 meV per GPa.", "The gap stays direct, so the least direct gap has nearly the same slope.", "A slope of under 1 eV in the volume is within the method's error, so even its sign is unsure."]}, "run_times": {"this_property": ["r²SCAN+U relaxation in a fixed cell, 6 runs (14 atoms, 300 k-points): from 6 s (1 step) to 17 s (4 steps) on 16 vCPUs (Intel Xeon), summing to 68 s.", "r²SCAN+U single point with band energies, 2 runs (14 atoms, 300 k-points, bands at 55 k-points): 21 s each on 4 vCPUs (Intel Xeon).", "r²SCAN+U single point with band energies (14 atoms, 300 k-points, bands at 55 k-points): 8 s on 16 vCPUs (Intel Xeon).", "Together these used 23 vCPU-minutes."]}}